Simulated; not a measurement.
{"property": "charge levels of a point defect", "host": "β-Si₃N₄", "formula": "Si3N4", "space_group": "P6_3/m", "defect": "La on a site of Si", "symbol": "La_Si", "method": "The defects' values and the gaps are calculated by DFT, and not measured. The main ones are the hybrid HSE06's, with PBE0's and r²SCAN's beside them where those were obtained. The program is the DFT code, a plane-wave PAW code, at 420 eV, with one mean-value k-point in each supercell. In every functional the cell is held at r²SCAN's lattice, and the host's sites and the distances between them are r²SCAN's. At each charge r²SCAN relaxed many starts in the small cell (sites, bonds made or broken, spins and random moves), and the best of those in the main cell. HSE06 then relaxed the best few at the charges that might be stable, with further starts where a carrier might settle on one atom. PBE0, whose gap is wider, relaxed HSE06's lowest states again. Charged cells have Kumagai and Oba's correction (Phys. Rev. B 89, 195205), by our own code, with the static permittivity. Band edges are the perfect crystal's in the same functional, a hybrid's from a coarse mesh plus r²SCAN's change to a fine one, and they aren't shifted to the measured gap. As a check of the size, r²SCAN's lowest structures were relaxed again in the large cell. There is no spin–orbit coupling, dispersion term or vibrational energy. Each run's spin is collinear and fixed. Open shells with no net spin were tried only on dangling bonds in a covalent crystal, or where some moments had turned over by themselves. Holes on separate anions were mostly tried only with parallel spins, so their net spin is undecided.", "known_error": "Against 60 measured levels of pairs, most of them in Si and none a deep one in an oxide, this method's HSE06 missed by 0.09 eV on average and by at most 0.42, so close levels or spins may be in the wrong order, and 14 of the 60 came out metastable or at or beyond a band's edge. Against 18 measured binding energies HSE06 missed by 0.21 eV on average and by at most 0.74, nearly always binding too strongly. Other functionals' values weren't checked against measurements. Levels in wide-gap oxides and nitrides are probably less sure, since they move with the share of exact exchange. The large cell moved about 95% of r²SCAN's levels and bindings by 0.09 eV or less, though it tends to move a layered host's further. Searching 61 defects again, with three times the random moves, found a lower state in HSE06 for 5 of them, by 0.2 to 0.5 eV, and at 7 of 183 stable charges.", "definitions": "Each charge has the lowest sites, shape and spin that were found for it, so a level may join states on unlike sites. Levels are thermodynamic. Stable charges, structures and unlabelled values are HSE06's. A level at or just beyond an edge is of a localised state, and may lie inside the real gap, above all where HSE06's is too narrow. Another functional's values are for the same charges, from its own valence band, and may lie outside its own gap. They're left out where no such state was obtained in it, or its lowest isn't counted. A state isn't counted if a carrier has over 30% of its weight spread on the far half of the atoms, so shallow, hydrogen-like levels are missing, and such a donor or acceptor shows as charged across the gap. Nor is one in which the host breaks down at an extreme charge, by joining its anions with more holes than the parts bring or by further atoms leaving their sites, though most that have a milder charge's shape do count, as do most pairs with v_O at +2. Such states weren't searched in full. A state's energy is its cell's less the perfect cell's, with its electrons exchanged at the valence band's top and no reservoir for its atoms. Its nearest atoms are in Å from its middle. An atom's moment is the spin in its share of the cell, which can be a neighbour's dangling bond's. A small v is a vacancy.", "notes_with_values_in_HSE06_unless_they_name_another_method": ["Some of these results are doubtful; see the notes after them."], "band_gap_eV": {"HSE06": 5.78, "PBE0": 6.54, "r2SCAN": 4.99}, "stable_charges_in_HSE06": [], "charge_transition_levels": [], "states": [], "search": {"charges_tried": [-3, -2, -1, 0, 1], "r2SCAN_relaxations_in_the_small_cell": 0, "r2SCAN_relaxations_in_the_main_cell": 0, "HSE06_relaxations": 0}, "host_crystal": {"lattice": "relaxed in r²SCAN", "primitive_cell_Å": ["0.0000 0.0000 -2.9056", "3.8027 -6.5865 0.0000", "-7.6055 0.0000 0.0000"], "atoms_Å": ["Si -4.0126 -3.9121 -2.1792", "Si 0.2099 -2.6744 -0.7264", "Si 1.3817 -5.4311 -0.7264", "Si -5.1844 -1.1554 -2.1792", "Si -2.2112 -1.5190 -2.1792", "Si -1.5916 -5.0676 -0.7264", "N -3.8027 -2.1955 -2.1792", "N 0.0000 -4.3910 -0.7264", "N -2.4278 -4.6168 -2.1792", "N -1.3750 -1.9697 -0.7264", "N -4.8211 -4.4109 -0.7264", "N 1.0184 -2.1756 -2.1792", "N 1.4094 -6.3806 -2.1792", "N -5.2121 -0.2059 -0.7264"], "static_permittivity_in_r2SCAN_xx_yy_zz": [7.7, 7.7, 7.7], "supercells": {"small": {"atoms": 84, "nearest_image_Å": 9.6}, "main": {"atoms": 168, "nearest_image_Å": 13.2, "matrix": [[0, 2, 1], [0, 1, -1], [-4, -1, 0]], "k_point": [0.105, -0.188, -0.292]}, "large": {"atoms": 336, "nearest_image_Å": 16.3}}}, "notes_on_the_results": {"notes_with_values_in_HSE06_unless_they_name_another_method": ["No charge of La_Si gave a state that counts, so nothing that rests on it has a value.", "The search of La_Si(-3) was cut short, or few of its relaxations ended as this defect, so a lower state may be missing.", "The search of La_Si(-2) was cut short, or few of its relaxations ended as this defect, so a lower state may be missing.", "The search of La_Si(-1) was cut short, or few of its relaxations ended as this defect, so a lower state may be missing.", "The search of La_Si(0) was cut short, or few of its relaxations ended as this defect, so a lower state may be missing.", "The search of La_Si(+1) was cut short, or few of its relaxations ended as this defect, so a lower state may be missing."]}, "run_times": ["search of many r²SCAN relaxations, four at a time, in the small cell, 10 runs: 4 to 9 s each on 16 vCPUs (AMD EPYC).", "HSE06 band edges, in the primitive cell (14 atoms): 13 s on 32 vCPUs (AMD EPYC).", "r²SCAN band edges, in the primitive cell, 2 runs (14 atoms): 4 to 16 s each on 32 vCPUs (AMD EPYC).", "r²SCAN relaxation, in the main cell: 46 s on 8 vCPUs (AMD EPYC).", "HSE06 relaxation, in the main cell: 5 s on one H100."]}